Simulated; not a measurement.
{"formula": "LaAu2InGa", "space_group": "P4/nmm", "property": "optical response and colour of a metal", "method": {"name": "r²SCAN", "program": "dft", "known_error": "In our tests on 21 metals, its reflectance near 633 nm missed the measured one by 4 percentage points in the median, but by 19 to 28 in copper, TiN and AuAl₂, and in an earlier test by 38 in VN."}, "notes": ["The spectrum is that of independent particles, without local fields or spin–orbit coupling. The free electrons' damping isn't calculated, but taken as 0.1 eV. The transitions between bands are smeared by 0.1 eV, and their lifetimes, which would smooth peaks and dips, are left out.", "A reflectance is a flat surface's at normal incidence, and the colour is that of its mirror reflection in daylight. They and ε are means over polarisations. The film is free-standing and has that mean ε, and the sunlight is AM1.5G. The sphere is far smaller than the wavelength, and a value for a range is a mean over photon energy. The dip is the lowest clear local minimum from 390 to 750 nm, and its place is only rough.", "r²SCAN puts the filled d bands of Au too high, so any transitions from them begin too low, in a true metal by some tenths of an eV. r²SCAN misplaces the f levels of La, so the transitions from or to them are unreliable.", "The lowest plasmon is taken as the first energy at which ε₁ rises through zero with an ε₂ under 2, or under 5 if that zero is sharp. The strongest peak of energy loss can lie far higher. Over 8 eV ε₁ often grazes zero, so the plasmon can be many eV wide, and another zero could have counted. Its energy hasn't been tested against measurement."], "structure": {"origin_choice": 2, "cell": {"a": 4.587, "c": 10.743}, "sites": [["La", "2c", 0.25, 0.25, 0.2644], ["Au", "2a", 0.75, 0.25, 0], ["Au", "2c", 0.25, 0.25, 0.6129], ["In", "2c", 0.25, 0.25, 0.8617], ["Ga", "2b", 0.75, 0.25, 0.5]], "relaxed_in": "r²SCAN", "starting_structure": "a calculated one from the Open Quantum Materials Database"}, "values": {"unscreened_plasma_energy_of_free_electrons_eV": 4.7, "least_unscreened_plasma_energy_over_polarisations_eV": 3.38, "polarisation_of_plasmon_and_onset": "across c", "lowest_plasmon_eV": 11.08, "interband_onset_eV": null, "reflectance_percent": {"450 nm": 42, "550 nm": 58, "633 nm": 59, "650 nm": 59}, "permittivity_at_633_nm": {"ε1": -6.1, "ε2": 19}, "dip_in_reflectance": {"wavelength_nm": 440, "reflectance_percent": 42}, "interband_ε2": {"0.5 eV": 64, "0.75 eV": 43, "1 eV": 33, "1.25 eV": 23, "1.5 eV": 21, "2 eV": 18, "3 eV": 11, "5 eV": 6.5}, "plasmonic_quality_−ε1/ε2_at_633_nm": 0.33, "colour_CIELAB": {"L*": 80, "a*": -2, "b*": 14, "C*": 15}, "sunlight_absorbed_by_an_opaque_piece_percent": 39, "daylight_through_a_10_nm_film_percent": 31, "width_of_hyperbolic_range_eV": 0.0, "absorption_of_a_small_sphere_in_water_um2_per_um3": {"400 to 700 nm": 21, "700 to 1350 nm": 5.8}, "mean_interband_ε2_from_800_to_2500_nm": 35}, "ground_state": {"method": "r²SCAN", "program": "dft", "energy_above_hull_meV_per_atom": 39, "magnetic_order": "none"}, "notes_on_the_results": {"notes": ["The free electrons' plasma energy is 4.70 eV (5.2 across c and 3.4 along c). The plasmon is given for light polarised across c, where the crystal conducts best. That polarisation's ε₁ first rises through zero at 2.88 eV, but with an ε₂ of 9.9 that is too damped to count as a plasmon. The lowest zero that is sharp, or has little loss, is the plasmon at 11.08 eV.", "Up to 8 eV, the mean ε₂ of the transitions between bands has a local peak of 13 at 3.2 eV. For light polarised across c, the ε₂ of the transitions between bands is already over 1 at 0.3 eV, the lowest energy that is looked at, so no onset is given. A clear window, in which it stays under 1 just above the plasmon, is looked for only where the plasmon lies under 5 eV.", "At 633 nm, depending on the polarisation, it reflects 62% across c and 55% along c, a contrast of 7 points.", "Between 0.5 and 5 eV, a small sphere of it in water absorbs with its most prominent peak at 2.56 eV, where its cross-section for each volume is 29 μm² per μm³ and ε is −3.1 + 8.9i for the polarisation that absorbs most. By 5 eV that cross-section has risen further, to 85. The sphere's plasmon needs ε₁ near −3.5 and a small ε₂.", "From 2.48 eV to 2.87 eV, ε₁ is negative for one polarisation and positive for another, and that is the widest of several such stretches. But to count as hyperbolic it has to be larger in size than ε₂ in both, and no such range is 0.05 eV wide. Within that stretch it comes nearest at 2.65 eV, where ε is −1.7 + 9.2i across c and 1.8 + 9.8i along c."]}, "run_times": {"this_property": ["r²SCAN single point with independent-particle optics (10 atoms, 256 k-points, 128-point k-mesh for the optics, 166 bands, k·p interpolation between the k-points): 2.2 min on 4 vCPUs (AMD EPYC)."]}}